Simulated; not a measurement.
{"fragment": "SiI2OCH3", "formula": "SiCH3OI2", "face": "ZrSi₂(021)", "about": "Part of a network of reactions for the thermal atomic layer deposition of ZrSi2 on itself. The slab was cut from the crystal at rev-vdW-DF2's lattice (a = 3.698, b = 14.789, c = 3.674 Å), and is 8.9 Å thick, with its lowest 56% of atoms held and Si outermost. In rev-vdW-DF2 it had the lowest surface energy, by only 2.8%, of 36 endings of 9 low-index faces that aren't polar, each in its smallest cell, at chemical potentials midway between those of the film's equilibria with its two neighbouring solids. In rev-vdW-DF2's tests of this slab with Cl, CO and an adatom, a finer k-mesh than the energies' moved an energy of adsorption by up to 0.02 eV (1.3%), a wider cell (where the site was the same) by 0.03 eV (2.3%), and more held layers by 0.10 eV (7.1%), where the percentages are of those energies' mean size. By rev-vdW-DF2's static energies this ending would take up more Si even at the film's Si-poor limit, so a lone fragment here binds to a face that would probably be partly covered.", "method": "Plane-wave PAW DFT. rev-vdW-DF2 made the structures and vibrations, from starts that learned potentials proposed, and r²SCAN+rVV10, optB88-vdW and RPBE are single points on those structures. optB88-vdW is close kin to rev-vdW-DF2, so their agreement shows little, and RPBE has no dispersion, so it binds large fragments too weakly. A star marks what is adsorbed. Each fragment is alone in its cell on a clean face, where a film that grows is crowded and rough. Energies are electronic, with no zero-point energy unless they say so. The slab is Zr18Si36, with its lowest 30 atoms held, in a cell of 0.92 nm² by 25 Å, with a dipole correction. Its k-mesh is 2×2 shifted for structures and 3×3 for energies, which are extrapolated from a Gaussian smearing of 0.2 eV. Each energy had a search for lower electronic states. rev-vdW-DF2's also tested for a magnet, and the other methods have spin only where it found one. Free molecules and solids were relaxed in rev-vdW-DF2 too, in cells and meshes of their own, and each method has one cutoff for them and the slab. Atoms count as bonded within 1.22 times the sum of their covalent radii plus 0.1 Å, and hollows of different stacking aren't told apart. Wavenumbers are with the slab held still, so by the reduced mass the stretch of a bond to one of its atoms is too low, by up to about half where that atom is much the lighter.", "search": "The learned potential PET-MAD relaxed 112 starts, which were made by docking it at random sites. It then tried 96 changes to the lowest. Another learned potential relaxed 144 more starts. DFT relaxed 6 of the proposed structures.", "known_errors": ["Against 9 binding energies of H, O and small molecules on Ru, Rh and Ir, derived from measurements, the mean absolute error was 0.33 eV (29% of the mean size) in rev-vdW-DF2, 0.49 (43%) in r²SCAN+rVV10, 0.33 (29%) in optB88-vdW and 0.29 (25%) in RPBE. In rev-vdW-DF2, all of them were too strong. RPBE's error is mostly that of NH₃ and two alkanes, which it binds too weakly or not at all. In rev-vdW-DF2, 7 differences between them of over 0.2 eV (0.61 on average) were 25% off, and 100% had the right sign. So rev-vdW-DF2 missed our pass mark (0.2 eV and 25%, with differences under 50% off and 85% right in sign). Trends between faces are barely tested. No measured case had a halogen, a precursor or a large ligand, or was on Mo or a compound.", "A random 75 early fragments were searched again, about three times as hard and from another seed. In rev-vdW-DF2 that found a state over 0.1 eV lower (3% of a mean formation energy) in 6 of them, by at most 0.8 eV. The larger ones among them had had about 50 to 65 starts on PET-MAD, where later ones have 112."], "first_starts_that_became_something_else_on_PET-MAD": {"SiIOCH3* + I*": 37, "SiOCH3* + 2 I*": 5, "CH3O* + SiI* + I*": 1, "CH3O* + SiI2*": 1}, "formation_energy_eV": {"reaction": "CH4(g) + H2O(g) + SiH4(g) + 2 HI(g) → SiI2OCH3* + 4.5 H2(g)", "rev-vdW-DF2": -2.75, "r²SCAN+rVV10": -2.83, "optB88-vdW": -2.92, "RPBE": -1.06, "range": "1.86 eV, 78% of their mean size (0.17 eV without RPBE)", "signs": "agree"}, "in_rev-vdW-DF2": {"bonded": "O to 1 Zr; Si to 1 Si and 1 Zr", "bonds_to_the_slab_Å": {"O5–Zr(s)": [2.43], "Si6–Si(s)": [2.31], "Si6–Zr(s)": [3.33]}, "own_bonds_Å": {"C1–H2": 1.1, "C1–H3": 1.1, "C1–H4": 1.1, "C1–O5": 1.45, "O5–Si6": 1.69, "Si6–I7": 2.49, "Si6–I8": 2.49}, "bader_charge_e": -0.47, "bader_charges_e": {"C1": 0.43, "H2": 0.04, "H3": 0.03, "H4": 0.04, "O5": -1.38, "Si6": 1.3, "I7": -0.47, "I8": -0.47}, "work_function_eV": {"clean": 4.95, "with_it": 4.49}, "d_band_centre_of_the_bonded_atoms_when_clean_eV": 1.31, "largest_move_of_a_slab_atom_Å": 0.28, "wavenumbers_cm-1": "17 28 30 52 54 66 103 116 181 187 237 325 356 434 673 978 1121 1154 1412 1420 1434 2940 3021 3027", "poses_and_their_eV_above_it_on_the_structures_mesh": [["O to 1 Zr; Si to 1 Si and 1 Zr", 0.0], ["O to 1 Zr; Si to 1 Si and 1 Zr; I to 1 Si and 1 Zr", 0.07], ["O to 1 Zr; Si to 1 Si; I to 1 Zr", 0.23]], "structure_Å": "C1 0.00 0.00 2.56; H2 0.34 1.03 2.70; H3 0.20 -0.60 3.46; H4 -1.07 -0.01 2.34; O5 0.70 -0.58 1.43; Si6 2.10 -1.50 1.58; I7 1.55 -3.50 2.96; I8 3.73 -0.20 2.95; Zr(s) 0.30 -0.30 -0.95; Si(s) 2.66 -1.88 -0.62"}, "doubts": ["Some of these results are doubtful; see the notes after them."], "notes_on_the_results": {"doubts": ["In DFT 1 of its 6 starts didn't stay whole, and the lowest of those became SiIOCH3* + I*, so this minimum may be a high and short-lived one, whose energy is no guide to how strongly the face binds it."]}, "run_times": ["a search for a fragment's poses with the learned potential PET-MAD (62 atoms): 613 s on 16 vCPUs (Intel Xeon).", "relaxations with a learned potential, and not DFT (62 atoms): 29 s on one shared H100.", "rev-vdW-DF2 relaxation of a slab, 7 runs (54 to 62 atoms): 18 to 275 s each on 16 vCPUs (AMD EPYC, Intel Xeon).", "rev-vdW-DF2 single point on a slab, with a search for lower electronic states, 4 runs (54 to 62 atoms): 11 to 389 s each on 16 vCPUs (AMD EPYC, Intel Xeon).", "r²SCAN+rVV10 single point on a slab, with a search for lower electronic states, 2 runs (54 to 62 atoms): 100 to 105 s each on 16 vCPUs (AMD EPYC, Intel Xeon).", "optB88-vdW single point on a slab, with a search for lower electronic states, 2 runs (54 to 62 atoms): 49 to 50 s each on 16 vCPUs (AMD EPYC, Intel Xeon).", "RPBE single point on a slab, with a search for lower electronic states, 2 runs (54 to 62 atoms): 16 to 90 s each on 16 vCPUs (AMD EPYC, Intel Xeon).", "rev-vdW-DF2 force constants of an adsorbate by finite differences in the DFT code, 2 runs (62 atoms): 256 to 313 s each on 16 vCPUs (AMD EPYC, Intel Xeon)."]}